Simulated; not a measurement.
{"capacitor": "A film of wurtzite Ga₀.₆₇Sc₀.₃₃N (0001), 8 cation planes thick, at the polar bulk's lattice, between Hf(0001) electrodes", "model": "It's a periodic stack at 0 K, which starts as one domain with abrupt, coherent interfaces, though the search may move their outermost anions. One slab of the electrode joins the film's top to the next image's bottom, which shorts the capacitor. The cell's area is 28.4 Å², each plane has 3 of the film's cations, and the electrodes are strained onto it. The alloy is one ordered arrangement, with the same composition in every layer, and its rarer cations in zigzag chains of neighbours across the film, so its gap can differ from a random alloy's. Unless a change is named, the film starts stoichiometric, in whole bilayers. Polarisation is counted from the flat, layered form's, so it points to the metal-polar face.", "method": "Plane-wave PAW DFT in VASP 6.6.1 at 520 eV, with 5 irreducible k-points, Gaussian smearing of 0.15 eV and no spin. For each face the learned potential PET-MAD proposed structures, from a basin-hopping search of the registry and the outermost atoms' places, at one orientation of the electrode. Where it found several low ones, they were ranked by three DFT steps each, in a film of 6 cation planes whose middle was held as in the bulk. The whole stack's atoms and its third cell vector were then relaxed in r²SCAN+rVV10, with PET-MAD proposing the steps. Every other method is a single point on that structure. A barrier is the distance from the Fermi level to the film's band edge, extrapolated to its outermost cations along the straight line of the electrostatic potential at its middle's atoms, whose slope is the field. In a polar (001) fluorite that line is fitted with a tail from each face, which falls to 31% a plane, so its field is the one that the middle would have without the faces' distortions. r²SCAN+rVV10's edges are those of a crystal that repeats the film's middle, on a Γ-centred mesh and without spin–orbit coupling. Each other method's edges are those, moved by its difference from r²SCAN+rVV10 in the bulk. r²SCAN+rVV10, PBEsol, LDA and RPBE, whose gaps are too small, are each self-consistent in the whole stack. The values with HSE06's edges keep r²SCAN+rVV10's potential and Fermi level in the stack. The polarisation is the Berry phase of the crystal that repeats the middle, and the displacement field adds the electrons' response to the film's field, by PBEsol's optical permittivity. A layer's offset is null where it lacks a fifth or more of the bulk's anions. A contact is a pair within 1.2 times the sum of its covalent radii, and isn't a bond where anions lie between two metals.", "known_errors": "These ideal interfaces miss our marks against measured ones, which are rough, oxidised and full of defects. Our 52 barriers with HSE06's edges are a mean of 0.6 eV (28%) off, counting three that we couldn't calculate as wholly wrong, and their changes between electrodes 0.47 eV (94%), with 71% of signs right. In GaN the Fermi level always came out too near the valence band, by up to 1.2 eV. In our own tests, HSE06 in the whole stack differed from its edges alone by a mean of 0.15 eV, and by up to 0.7 (25%). An electrode twice as thick moved two stacks' barriers by up to 0.07 eV (3%), and Quantum ESPRESSO matched VASP's PBEsol barriers to a mean of 0.01 eV (under 1%). The barriers' changes on switching also miss our mark. Eight are a mean of 0.7 eV (130%) from measured ones, which is worse than guessing no change. SrRuO₃'s screening length on BaTiO₃ is 2.1 and 3.4 times two measured ones. An electrode twice as thick moved two stacks' changes by 0.05 eV (14 and 10%). Faces of nearly the same energy can have very different barriers, and the search can miss a lower one. Between HfO₂, Hf₀.₅Zr₀.₅O₂ and ZrO₂ on one electrode, beyond the usual shift between those films, 30% of the barriers differed by over 0.25 eV (14% of their mean), and the worst by 2.5 eV, which can reverse the change on switching. So such a difference may come from the face that was found, and not from the film or electrode.", "numerical_checks": "The relaxation took 9 DFT points, and left a largest force of 0.022 eV/Å. A single point with spin ended with moments of up to 0.08 µB, on Sc, and an energy 0.015 eV a cell lower. A finer k-mesh moves PBEsol's barriers by up to 0.006 eV (0.2% of its gap), and the voltage across the film from 0.371 to 0.365 V (by 2%). Spin moves r²SCAN+rVV10's barriers by up to 0.026 eV (0.7% of its gap), and the voltage across the film from 0.448 to 0.481 V (by 7%).", "doubts": ["Some of these results are doubtful; see the notes after them."], "the_film's_bulk": {"lattice": "stress-free", "atoms_in_its_cell": 12, "that_cell's_r²SCAN+rVV10_edges_A": [5.725, 5.725, 5.174], "angles_deg": [90.0, 90.0, 120.0], "gaps_eV": {"r²SCAN+rVV10": 3.49, "PBEsol": 3.05, "LDA": 3.09, "RPBE": 3.19, "HSE06": 4.32}, "the_polar_phase's_r²SCAN+rVV10_polarisation_across_the_film_uC_per_cm2": 114.9, "its_PBEsol_optical_permittivity": 6.32}, "the_electrodes": {"crystal": "hcp Hf", "face": "Hf(0001)", "r²SCAN+rVV10_bulk_a_b_c_A": [3.184, 3.184, 5.018], "principal_strains_to_fit_the_film_percent": [3.8, 3.8], "atomic_planes": 4, "atoms_in_its_first_plane": {"Hf": 3}}, "on_switching": {"about": "The downward state is the upward one inverted. Each polarity has its own lowest interfaces, so these include any change in their bonding or registry, which a real electrode may not follow. The effective screening length is ε₀ times the barrier's change over the displacement field's, and is negative where that bonding outweighs the imperfect screening.", "either_electrode": {"electron_barrier_with_the_polarisation_pointing_away_less_towards_it_eV": {"r²SCAN+rVV10": -0.45, "PBEsol": -0.37, "LDA": -0.36, "RPBE": -0.38, "the_methods_agree_in_sign": "yes", "PBEsol_on_a_finer_k-mesh": -0.37, "r²SCAN+rVV10_with_spin": -0.48}, "r²SCAN+rVV10_effective_screening_length_A": -0.017}}, "polarised_upwards": {"outcome": "It stays polar, with 102% of the bulk's polarisation across its middle.", "between_the_outermost_cation_planes_A": 17.79, "barriers_at_the_bottom_and_top_eV": {"HSE06's edges on r²SCAN+rVV10's line-up": {"for_electrons": [1.16, 1.61], "for_holes": [3.09, 2.64]}, "r²SCAN+rVV10": {"for_electrons": [0.83, 1.28], "for_holes": [2.59, 2.14]}, "PBEsol": {"for_electrons": [0.67, 1.04], "for_holes": [2.31, 1.94]}, "LDA": {"for_electrons": [0.73, 1.09], "for_holes": [2.3, 1.94]}, "RPBE": {"for_electrons": [0.75, 1.14], "for_holes": [2.37, 1.98]}, "PBEsol_on_a_finer_k-mesh": {"for_electrons": [0.68, 1.04], "for_holes": [2.3, 1.94]}, "r²SCAN+rVV10_with_spin": {"for_electrons": [0.83, 1.31], "for_holes": [2.59, 2.11]}}, "upward_field_in_the_film_MV_per_cm": {"r²SCAN+rVV10": 2.5, "PBEsol": 2.1, "LDA": 2.0, "RPBE": 2.2}, "r²SCAN+rVV10_in_the_middle": {"upward_polarisation_of_its_structure_at_no_field_uC_per_cm2": 117.6, "upward_displacement_field_uC_per_cm2": 119.0, "strain_across_the_film_percent": 0.0}, "r²SCAN+rVV10_cation_planes_from_the_bottom": {"height_A": [0.0, 2.53, 5.09, 7.67, 10.26, 12.88, 15.59, 17.79], "cations'_offset_above_their_layer's_anions_A": [2.85, 0.62, 0.57, 0.58, 0.59, 0.62, 0.67, -3.13], "that_offset_in_the_bulk_A": [0.58, 0.58, 0.58, 0.58, 0.58, 0.58, 0.58, 0.58], "states_at_the_Fermi_level_per_eV_and_cation": [0.31, 0.041, 0.0043, 0.00075, 0.00074, 0.0054, 0.088, 0.28], "cations'_mean_Bader_charge_e": [0.27, 1.65, 1.69, 1.7, 1.7, 1.7, 1.25, -0.31]}, "r²SCAN+rVV10_interfaces": {"bottom": {"outermost_cations_to_the_electrode's_first_plane_A": 2.33, "that_plane's_buckling_A": 0.09, "outermost_non-metals'_heights_beyond_those_cations_A": {"N": [1.43, 3.56, 3.57]}, "contacts_from_the_film_to_the_electrode": [{"pair": "N–Hf", "per_nm2": 52.8, "shortest_and_mean_A": [2.04, 2.22]}, {"pair": "Ga–Hf", "per_nm2": 21.1, "shortest_and_mean_A": [2.77, 2.92]}, {"pair": "Sc–Hf", "per_nm2": 14.1, "shortest_and_mean_A": [3.16, 3.52]}], "the_film_is_reconstructed_here": "Its outermost cations lie up to 1.4 Å from the bulk's sites.", "this_face_has_reacted": "The electrode took 3 of the film's N in each cell, against 3 of its cations in a plane.", "Bader_charge_of_the_electrode's_nearer_half_e_per_nm2": 22.06, "outermost_non-metals'_mean_Bader_charges_e": {"N": -1.88}, "search": "PET-MAD relaxed 192 structures, and DFT tried 4. In J/m² over the chosen one they had 0.00, 0.01, 0.24, 0.10 in r²SCAN+rVV10, roughly, and 0.00, 0.09, 0.13, 0.19 on PET-MAD."}, "top": {"outermost_cations_to_the_electrode's_first_plane_A": 2.27, "that_plane's_buckling_A": 0.59, "outermost_non-metals'_heights_beyond_those_cations_A": {"N": [3.12, 3.13, 3.15]}, "contacts_from_the_film_to_the_electrode": [{"pair": "N–Hf", "per_nm2": 42.3, "shortest_and_mean_A": [2.05, 2.1]}, {"pair": "Ga–Hf", "per_nm2": 28.2, "shortest_and_mean_A": [2.83, 3.1]}, {"pair": "Sc–Hf", "per_nm2": 17.6, "shortest_and_mean_A": [3.21, 3.53]}], "the_film_is_reconstructed_here": "Its outermost cations lie up to 1.4 Å from the bulk's sites.", "this_face_has_reacted": "The electrode took 3 of the film's N in each cell, against 3 of its cations in a plane.", "Bader_charge_of_the_electrode's_nearer_half_e_per_nm2": 21.57, "outermost_non-metals'_mean_Bader_charges_e": {"N": -1.76}, "search": "Of 192 structures relaxed on PET-MAD, no other was distinct and low enough to try in DFT."}}, "r²SCAN+rVV10_structure": {"formula": "N24Sc8Ga16Hf12", "cell_A": [[5.725, 0.0, 0.0], [-2.862, 4.958, 0.0], [0.844, 2.884, 30.326]], "atoms_x_y_z_A": "Hf 1.21 2.13 -4.78; Hf 3.96 0.39 -4.77; Hf -1.68 3.66 -4.77; N 0.22 3.69 -3.57; N 3.06 2.05 -3.56; Hf -0.72 2.00 -2.36; Hf 2.09 0.39 -2.35; Hf 2.12 3.72 -2.27; N 0.20 0.36 -1.43; Ga 3.32 1.71 -0.18; Ga -0.26 3.72 -0.17; Sc 0.63 1.13 0.35; N 0.15 3.08 1.73; N 2.91 1.69 1.80; N 0.04 0.02 2.18; Ga 1.98 3.28 2.45; Ga 4.74 1.66 2.56; Sc -0.77 4.83 2.57; N 1.84 3.18 4.41; N -1.03 1.79 4.47; N -0.82 4.95 4.67; Sc 2.82 4.95 4.99; Ga 2.88 1.71 5.14; Ga 0.05 3.25 5.15; N 0.10 3.17 7.07; N 2.96 1.77 7.07; N 2.76 4.95 7.12; Sc -0.89 4.95 7.56; Ga -0.94 1.67 7.72; Ga 1.93 3.28 7.73; N -0.84 4.95 9.65; N -1.01 1.75 9.66; N 1.86 3.20 9.67; Sc -2.85 4.96 10.21; Ga 0.00 3.31 10.28; Ga 2.87 1.64 10.28; N 0.04 3.26 12.24; N 2.91 1.68 12.24; N 2.85 4.95 12.31; Ga -0.94 1.66 12.81; Ga 1.93 3.28 12.81; Sc -0.92 4.95 13.04; N 1.87 3.24 14.73; N 4.73 1.70 14.74; N -0.95 4.95 15.29; Ga 0.09 3.10 15.55; Ga 2.95 1.83 15.55; Sc 2.57 4.95 15.67; Sc -0.78 4.95 17.49; Ga 3.52 2.37 17.95; Ga 0.66 2.58 17.95; Hf 2.03 4.94 19.67; Hf -0.88 3.32 20.25; Hf 1.98 1.62 20.26; N -0.02 1.52 20.92; N 2.85 3.41 20.93; N 0.25 4.95 20.94; Hf 0.08 1.59 22.96; Hf 0.10 4.93 22.98; Hf 2.95 3.30 22.98"}}, "notes_on_the_results": {"doubts": ["In this stack, the bottom face reacted in the search and isn't abrupt, as the electrode took 3 of the film's N in each cell, against 3 of its cations in a plane.", "In this stack, the top face reacted in the search and isn't abrupt, as the electrode took 3 of the film's N in each cell, against 3 of its cations in a plane.", "In this stack, the potential in the film's middle strays 0.10 eV (rms) from a straight line, so its field and barriers are rough."]}, "run_times": ["r²SCAN+rVV10 relaxation of the film's bulk crystal in VASP (12 atoms): 2,626 s on 32 vCPUs (AMD EPYC).", "r²SCAN+rVV10, PBEsol, LDA, RPBE, TASK band edges of the film's bulk crystal in VASP (12 atoms): 239 s on 32 vCPUs (AMD EPYC).", "HSE06 band edges of the film's bulk crystal in VASP (12 atoms): 3,749 s on 32 vCPUs (AMD EPYC).", "r²SCAN+rVV10 Berry phases and PBEsol optical permittivity of the film's bulk crystal in VASP (12 atoms): 886 s on 32 vCPUs (AMD EPYC).", "r²SCAN+rVV10 relaxation of an electrode's bulk crystal in VASP (2 atoms): 401 s on 16 vCPUs (AMD EPYC).", "search for an interface's structure with the learned potential PET-MAD, 2 runs (36 atoms): 154 to 259 s each on 32 vCPUs (AMD EPYC).", "first relaxation of a capacitor with the learned potential PET-MAD, 5 runs (48 to 60 atoms): 11 to 18 s each on 8 vCPUs (AMD EPYC).", "r²SCAN+rVV10 relaxation of a capacitor in VASP, with steps from PET-MAD, 5 runs (48 to 60 atoms): 1,138 to 3,162 s each on 32 vCPUs (AMD EPYC, Intel Xeon).", "r²SCAN+rVV10 single point of a capacitor in VASP, with Bader charges by critic2 (60 atoms): 591 s on 32 vCPUs (Intel Xeon).", "PBEsol, LDA, RPBE single points of a capacitor in VASP (60 atoms): 446 s on 32 vCPUs (AMD EPYC).", "PBEsol single point of a capacitor in VASP (60 atoms): 536 s on 32 vCPUs (AMD EPYC).", "r²SCAN+rVV10 single point of a capacitor with spin in VASP (60 atoms): 1,595 s on 32 vCPUs (Intel Xeon).", "r²SCAN+rVV10 band edges and Berry phase of a crystal that repeats the film's middle in VASP (12 atoms): 88 s on 32 vCPUs (AMD EPYC)."]}